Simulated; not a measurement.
{"formula": "V2Te2O9", "space_group": "Fdd2", "property": "large polarons", "method": {"name": "r²SCAN, by Fröhlich's model and Feynman's solution of it, from the band masses, the Born charges and the vibrations at Γ", "program": "dft", "known_error": "In our tests on six simple semiconductors and halides, the electrons' coupling lay within 20% of the value that follows from measurements in five (listed by Devreese, arXiv:cond-mat/0004497) and was half of it in CuCl (whose measured phonon we took from memory), and holes, edges of d or f bands and compounds of Pb, Bi or Po weren't tested."}, "notes": ["Spin–orbit coupling is left out. Where an edge is made of the levels of Te, other than s levels, it can change that carrier's mass severalfold, and the other values change with the mass.", "Masses are in electron masses, at the polar phonons' energy from each band edge, and α is the Fröhlich coupling. The model leaves out short-range forces, which can trap a carrier whatever its α.", "Here k is in the reciprocal vectors of the cell that is given.", "The remaining notes are on the crystal's structure and ground state.", "In our tests on thirteen oxides of pentavalent V, the gap in r²SCAN was from 13% narrower than the measured one to 30% wider, and more often wider."], "caution": "Some of these results are doubtful; see the notes after them.", "structure": {"cell": {"a": 6.82, "b": 28.246, "c": 7.191}, "sites": [["V", "16b", 0.0518, 0.1594, 0], ["Te", "16b", 0.0668, 0.2024, 0.4535], ["O", "8a", 0, 0, 0.1203], ["O", "16b", 0.0036, 0.0961, 0.2053], ["O", "16b", 0.0221, 0.3055, 0.7089], ["O", "16b", 0.035, 0.108, 0.8248], ["O", "16b", 0.1053, 0.2022, 0.8634]], "relaxed_in": "r²SCAN", "starting_structure": "a measured one from the Crystallography Open Database"}, "values": {"electron_frohlich_coupling": null, "electron_polaron_binding_meV": null, "electron_polaron_mass_m_e": null, "hole_frohlich_coupling": null, "hole_polaron_binding_meV": null, "hole_polaron_mass_m_e": null, "mean_longitudinal_polar_phonon_meV": null}, "ground_state": {"method": "r²SCAN", "program": "dft", "energy_above_hull_meV_per_atom": 0, "magnetic_order": "none"}, "notes_on_the_results": {"notes": ["A polar vibration is so soft that the coupling depends on small errors in the forces. The lowest polar one lies at 31 cm⁻¹, and its kinetic energy is 47% Te and 43% O. Adding (2.5 meV)² to the square of each vibration's energy changes the coupling by more than our limit of 8%.", "ε∞ is 4.98 and ε₀ is 20.2, and 1/ε∞ − 1/ε₀, as a mean over directions, is 0.148. The longitudinal polar modes that screen most lie between 6 and 107 meV. One mean stands for them only roughly. Of all this, only ε∞ counts as a value.", "Electrons, at the zone-boundary point k = (0.5, 0.5, 0.5): the conductivity mass is 7.6, and α uses ⟨√m⟩² = 10. Summed over the polar modes, α is 9.93, and with a mean phonon of 44 meV the length √(ħ/2mω) is 2.9 Å. The polaron is bound by 588 meV, and its mass is 3800. With the band's anisotropy, the coupling is taken to add to the polaron's mass as α = 13.59 would in a round band. By direction and band, the masses run from about 4.4 to 170 or more, so one mass stands for them only roughly. The polaron's binding and mass are unsure, since so strongly coupled a carrier may well trap itself and hop, which a large polaron's model doesn't describe. None of these numbers for the electrons counts as a value, since they rest on that soft vibration.", "Holes, at the zone-boundary point k = (0.5, 0.5, 0.5): the conductivity mass is 3.2, and α uses ⟨√m⟩² = 4.7. Summed over the polar modes, α is 6.61, and with a mean phonon of 44 meV the length √(ħ/2mω) is 4.3 Å. The polaron is bound by 335 meV, and its mass is 250. With the band's anisotropy, the coupling is taken to add to the polaron's mass as α = 9.38 would in a round band. By direction and band, the masses run from about 1.6 to 47 or more, so one mass stands for them only roughly. The polaron's binding and mass are unsure, since so strongly coupled a carrier may well trap itself and hop, which a large polaron's model doesn't describe. None of these numbers for the holes counts as a value, since they rest on that soft vibration, and since in r²SCAN another valley at Γ, or a flat stretch of the band, lies within 0.05 eV of their edge, and the model leaves that out."]}, "run_times": {"this_property": ["r²SCAN DFPT Γ-point phonons, permittivity and Born charges with their ground state (26 atoms, 40 k-points, further k-points of its own for the field's response): 10 min on 4 vCPUs (Intel Xeon Platinum 8259CL).", "r²SCAN DFPT Γ-point phonons with their ground state (26 atoms, 200 k-points): 11 s on one H100 GPU.", "r²SCAN single point with band energies (26 atoms, 25 k-points, bands at 189 k-points): 63 s on 16 vCPUs (Intel Xeon).", "r²SCAN single point with band energies, 3 runs (26 atoms, 25 k-points, bands at 4 k-points): 18 to 35 s each on 4 vCPUs (Intel Xeon), summing to 72 s.", "Together these used 63 vCPU-minutes and 11 s of an H100."]}}